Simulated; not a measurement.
{"formula": "MgV2O2F6", "space_group": "C2", "property": "refractive index and optical absorption", "method": {"name": "r²SCAN+U by independent particles, moved to HSE06's gap, without excitons, local fields, phonons or spin–orbit coupling", "program": "dft", "known_error": "We have no test on magnets, and in our tests on 54 other crystals with direct gaps over 1.2 eV, it missed the refractive index measured below the gap by 3% on average."}, "notes": ["The onsets share the error of HSE06's gap. In our tests on seven magnetic oxides of Ti or V, HSE06's gap was 0.9 to 2.2 eV wider than the measured one.", "Coordinates of k are in the reciprocal axes of the conventional cell.", "The remaining notes are on the crystal's structure and ground state.", "In our tests on five chlorides and bromides, the gap in r²SCAN with a U was up to 1.5 eV too narrow. We have tested no fluoride, whose gap may be several eV too narrow.", "r²SCAN+U can choose the wrong magnetic order, or give one to a crystal that really has none.", "A U can give moments to a compound with one d electron that really has none, as it does the metal SrVO₃, and VO₂, whose ions really pair."], "caution": "Some of these results are doubtful; see the notes after them.", "values": {"refractive_index_at_long_wavelengths": 1.74, "electronic_permittivity": 3.03, "refractive_index_at_589_nm": 1.8, "refractive_index_at_589_nm_by_polarisation": {"at 36° from a": 1.57, "at 18° from c": 1.88, "along b": 1.94}, "birefringence_at_long_wavelengths": 0.302, "birefringence_at_589_nm": 0.369, "abbe_number": 14, "onset_of_direct_absorption_at_1_per_μm_eV": 3.21, "onset_above_band_gap_eV": 0.02, "onset_of_direct_absorption_at_10_per_μm_eV": 3.73, "direct_absorption_at_589_nm_per_μm": 0, "efficiency_of_an_ideal_solar_cell_0.5_μm_thick_by_direct_absorption_percent": 2.7}, "structure": {"cell": {"a": 13.63, "b": 4.707, "c": 4.58, "beta": 108.3}, "sites": [["Mg", "2a", 0, 0, 0], ["V", "4c", 0.1963, 0.0792, 0.6752], ["O", "4c", 0.205, 0.3414, 0.4476], ["F", "4c", 0.0895, 0.2065, 0.8344], ["F", "4c", 0.0888, 0.8666, 0.3802], ["F", "4c", 0.2023, 0.745, 0.9653]], "relaxed_in": "r²SCAN+U (U = 1 eV on V)", "starting_structure": "a calculated one from the Materials Project"}, "ground_state": {"method": "r²SCAN+U", "program": "dft", "energy_above_hull_meV_per_atom": 88, "magnetic_order": "ferromagnetic", "kind_of_order_is_decided_in_this_method": false}, "notes_on_the_results": {"notes": ["Every transition is moved up by 1.65 eV, which makes the least direct gap 3.21 eV, as in HSE06. That is also its band gap, to within 0.02 eV.", "The transition across r²SCAN+U's least direct gap, at the zone-boundary point k = (1, 0, 0), is weak: its Kane energy 2|p|²/m is 0.08 eV, as a mean over polarisations. No transition at that point up to 3.0 eV higher has a mean Kane energy of 1 eV.", "Some polarisation reaches 1 per μm at 3.21 eV, and at 3.72 eV all of them do, a spread of 0.50 eV. The first polarisation lies along b and the last at 37° from a, 90° apart.", "Up to 10 eV, the mean ε₂, smoothed by 0.1 eV, has 5 peaks, of which the lowest in energy and the most prominent are 2.9 at 3.9 eV, 2.7 at 6.5 eV, 2.8 at 7.3 eV and 3.1 at 9.5 eV.", "Sunlight (AM1.5G) offers 1.1 mA/cm² above the band gap of 3.20 eV, of which a film 500 nm thick on a mirror, with no reflection at its front, absorbs 1.0. With only the radiative loss of a perfect absorber with that gap, a film's efficiency would be 2.7%. That is as uncertain as the absorption near the edge.", "The shift exceeds the gap that it corrects, so the strength of the absorption near the edge is uncertain. Where that absorption is strong, the index is uncertain too, even at long wavelengths. In a magnet one shift for all transitions is crude, and those within an ion's own shell, which colour many such crystals, are missing.", "The remaining notes are on the crystal's structure and ground state.", "Another structure of this formula, one from the Materials Project in space group P1, lies 25 meV per atom below the crystal.", "The magnetic order is undecided, since the lowest states are too close to rank with confidence."]}, "run_times": {"this_property": ["HSE06 single point with band energies (11 atoms, 60 k-points, bands at 5 k-points, spin-polarised): 51 s on 16 vCPUs (Intel Xeon).", "r²SCAN+U single point with independent-particle optics (11 atoms, 256 k-points, 88 bands, k·p interpolation between the k-points, spin-polarised): 70 s on 16 vCPUs (Intel Xeon).", "r²SCAN+U single point with independent-particle optics (11 atoms, 256 k-points, 1 k-point for the optics, 26 empty bands, spin-polarised): 54 s on 16 vCPUs (Intel Xeon).", "Together these used 47 vCPU-minutes."]}}